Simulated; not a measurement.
{"material": "amorphous As₂₇Ge₁₈Se₅₅", "family": "infrared chalcogenide glasses", "design": {"base": "Se", "second": "Ge", "second_percent": 18, "third": "As", "third_percent": 27, "fourth": null, "fourth_percent": 0}, "nominal_atomic_percent": {"As": 27.0, "Ge": 18.0, "Se": 55.0}, "method": "One cell of this glass, which learned potentials quenched from the melt and DFT then relaxed. One cell's values scatter about the glass's. The melts were cooled under a load, which was chosen to bring six trial glasses near their measured densities. So fast a quench leaves more disorder than a real glass has, and the composition may really crystallise or unmix. VASP then calculated the cells in r²SCAN+rVV10 at one k-point, without spin. A cell counts as relaxed if no force is over 0.15 eV/Å. A learned potential proposes how the ions follow a strain or a field, and directions in which it slides are pinned. That can leave one cell's modulus a fifth too high. The moduli are Voigt's averages, an upper bound. Neighbours are counted within 0.4 Å of the sum of their covalent radii but not across four-membered rings, and their means are over the atoms. The mean bond length averages each kind of bond's median. The formation energy is from the elements' crystals and molecules, whose runs had their own cutoff and k-meshes, with no correction. The electrons' responses are plain r²SCAN's. The spectrum is of independent electrons on a finer mesh, with the empty bands raised by HSE06's shift. Tauc's line is fitted where α is 100,000 to 400,000 per cm. The index is at 1550 nm, from that spectrum alone. The index leaves out the defects' absorption, below the Tauc gap or under 0.25 eV in r²SCAN. A nearly gapless cell's index can be a fifth from the others'.", "check_against_measurements": {"summary": "Against measurements on chalcogenide films and glasses, this method's mean error, and its root-mean-square error in a change, were: density 3% low and 4% (32 cases, and 1 with no value); Young's modulus 14% low and 20% (32 cases); index 7% high and 11% (18 cases); dielectric constant κ 4% high and 24% (8 cases, and 2 with no value); Tauc gap 22% low and 29% (27 cases). Over amorphous materials of all sorts, they were 1% high and 2% for 50 bond lengths, and 1% high and 13% for 53 coordination numbers. Between like materials the Tauc gap did no better than predicting no change. There were too few cases to judge dielectric constant κ. No formation energy or thermal conductivity was compared.", "properties": {"density": {"bar": "met", "least_change_taken_as_resolved": "10%"}, "Young's modulus": {"bar": "missed, with an error in a change of 20%, against a bar of 13% and 44% for predicting no change", "least_change_taken_as_resolved": "22%"}, "refractive index": {"bar": "missed, with an error in a change of 11%, against a bar of 3.5% and 22% for predicting no change", "least_change_taken_as_resolved": "13%"}, "mean bond length": {"bar": "missed, with an error in a change of 2.7% among films, against a bar of 2% and 22% for predicting no change", "least_change_taken_as_resolved": "4%"}, "mean coordination number": {"bar": "missed, with an error in a change of 13% (15% among films), against a bar of 10% and 69% for predicting no change", "least_change_taken_as_resolved": "17%"}}, "failed": {"Tauc gap, between like materials": "an error in a change of 29%, against a bar of 9% and 24% for predicting no change"}}, "atoms_in_the_cell": {"As": 28, "Ge": 18, "Se": 56}, "density_g_per_cm3": 4.315, "youngs_modulus_gpa": 15.757, "mean_coordination": 2.627, "mean_bond_length_angstrom": 2.413, "formation_energy_ev_per_atom": -0.105, "bulk_modulus_gpa": 14.113, "shear_modulus_gpa": 5.996, "failures": [], "structure_from_the_learned_potential": {"cubic_cell_side_angstrom": 14.425, "positions_angstrom": {"As": [[14.146, 12.462, 9.691], [12.629, 10.039, 4.63], [13.853, 13.951, 13.784], [10.717, 11.557, 6.556], [12.22, 13.364, 7.358], [1.037, 11.684, 7.696], [6.296, 4.079, 8.637], [5.421, 11.273, 3.039], [4.342, 7.094, 10.729], [7.493, 13.537, 1.369], [9.479, 12.001, 12.834], [13.619, 4.421, 12.821], [13.404, 5.398, 0.653], [12.183, 11.077, 2.415], [3.114, 3.777, 1.402], [4.88, 2.371, 2.521], [6.382, 6.57, 12.023], [0.076, 1.627, 11.1], [13.815, 13.004, 2.528], [9.972, 1.808, 6.596], [3.498, 0.391, 1.721], [12.761, 4.849, 4.091], [8.933, 9.27, 8.966], [11.128, 10.411, 8.73], [2.674, 8.137, 12.376], [12.289, 7.391, 13.94], [3.92, 9.573, 4.086], [8.572, 0.419, 8.199]], "Ge": [[5.135, 12.132, 6.483], [4.368, 4.285, 5.706], [2.606, 13.533, 7.449], [8.653, 12.596, 7.286], [1.542, 6.147, 4.375], [8.639, 11.46, 1.993], [3.023, 2.612, 8.691], [10.804, 2.065, 10.169], [0.418, 9.024, 4.28], [8.304, 4.972, 1.316], [5.679, 12.696, 14.344], [12.862, 10.24, 12.282], [8.553, 3.434, 9.609], [10.639, 7.733, 6.336], [9.686, 3.03, 3.256], [5.547, 10.063, 11.792], [9.4, 4.303, 12.284], [5.131, 5.891, 14.005]], "Se": [[3.287, 10.471, 12.3], [12.729, 6.424, 11.797], [4.588, 12.928, 8.671], [3.554, 7.573, 0.114], [1.986, 3.073, 10.801], [9.63, 5.478, 10.244], [10.284, 5.394, 6.665], [3.031, 4.749, 7.632], [1.692, 1.847, 1.105], [10.082, 14.22, 9.962], [14.097, 12.695, 5.99], [6.59, 12.216, 12.128], [0.805, 7.451, 2.53], [8.582, 2.631, 1.177], [11.891, 0.645, 5.73], [8.52, 8.718, 6.648], [0.578, 3.976, 4.339], [7.665, 11.297, 9.038], [0.899, 7.596, 6.138], [11.068, 2.604, 12.505], [12.034, 2.73, 3.128], [3.552, 13.367, 5.253], [9.249, 5.367, 3.46], [0.787, 12.436, 0.624], [4.446, 10.912, 0.873], [1.586, 1.26, 7.39], [4.716, 9.793, 6.335], [3.816, 2.211, 4.682], [7.154, 12.845, 5.475], [12.288, 8.512, 7.88], [11.321, 8.104, 4.076], [8.522, 1.54, 4.686], [9.547, 10.358, 0.091], [1.888, 10.876, 4.05], [6.947, 8.648, 13.039], [0.166, 10.296, 10.626], [5.303, 8.988, 9.674], [5.314, 1.874, 8.752], [13.93, 9.175, 14.132], [8.994, 14.059, 14.028], [7.492, 2.989, 11.755], [9.415, 6.009, 13.926], [1.305, 13.897, 10.83], [4.331, 0.159, 13.891], [3.914, 6.073, 4.23], [7.321, 9.783, 3.025], [1.084, 5.388, 13.975], [4.283, 3.703, 13.71], [6.223, 5.972, 1.695], [12.488, 4.632, 6.483], [12.386, 14.417, 1.197], [6.664, 4.494, 6.304], [10.386, 12.397, 3.326], [12.206, 12.557, 12.518], [10.879, 9.232, 11.731], [13.065, 2.128, 9.191]]}}, "structure_relaxed_by_dft": {"cubic_cell_side_angstrom": 14.443, "positions_angstrom": {"As": [[14.187, 12.508, 9.76], [12.676, 9.987, 4.74], [13.819, 14.033, 13.929], [10.748, 11.411, 6.549], [12.271, 13.223, 7.34], [1.128, 11.609, 7.855], [6.32, 4.033, 8.606], [5.45, 11.368, 3.043], [4.368, 7.22, 10.691], [7.462, 13.601, 1.409], [9.53, 12.066, 12.903], [13.533, 4.466, 12.792], [13.571, 5.439, 0.624], [12.192, 11.107, 2.574], [3.14, 3.887, 1.271], [4.749, 2.38, 2.477], [6.439, 6.682, 11.941], [0.09, 1.622, 11.185], [13.809, 13.025, 2.7], [10.147, 1.702, 6.458], [3.306, 0.471, 1.62], [12.773, 4.912, 4.046], [8.954, 9.264, 9.053], [11.163, 10.348, 8.782], [2.645, 8.264, 12.328], [12.277, 7.434, 14.118], [3.976, 9.632, 4.046], [8.725, 0.387, 8.112]], "Ge": [[5.179, 12.083, 6.552], [4.319, 4.215, 5.709], [2.665, 13.491, 7.549], [8.728, 12.531, 7.283], [1.591, 6.146, 4.348], [8.669, 11.55, 2.004], [3.054, 2.528, 8.744], [10.849, 1.981, 10.22], [0.447, 9.038, 4.251], [8.252, 5.001, 1.265], [5.663, 12.789, 14.37], [12.782, 10.338, 12.36], [8.59, 3.348, 9.589], [10.58, 7.665, 6.374], [9.691, 3.037, 3.195], [5.54, 10.193, 11.785], [9.413, 4.25, 12.275], [5.168, 6.019, 13.906]], "Se": [[3.265, 10.589, 12.272], [12.548, 6.525, 11.911], [4.654, 12.85, 8.764], [3.543, 7.652, 0.018], [2.042, 3.0, 10.874], [9.762, 5.372, 10.219], [10.258, 5.307, 6.608], [3.03, 4.661, 7.673], [1.642, 2.035, 0.823], [10.186, 14.143, 9.884], [14.209, 12.489, 6.069], [6.636, 12.313, 12.191], [0.902, 7.487, 2.501], [8.504, 2.652, 1.141], [12.053, 0.472, 5.653], [8.464, 8.661, 6.746], [0.585, 3.994, 4.279], [7.734, 11.335, 9.099], [0.89, 7.581, 6.099], [11.011, 2.459, 12.568], [12.05, 2.754, 3.151], [3.631, 13.401, 5.371], [9.21, 5.372, 3.4], [0.754, 12.54, 0.736], [4.373, 11.062, 0.911], [1.592, 1.18, 7.47], [4.751, 9.745, 6.307], [3.503, 2.307, 4.569], [7.187, 12.771, 5.502], [12.196, 8.33, 7.997], [11.304, 8.098, 4.126], [8.636, 1.429, 4.59], [9.652, 10.423, 0.149], [1.914, 10.907, 4.108], [7.008, 8.772, 12.961], [0.098, 10.349, 10.743], [5.268, 9.134, 9.64], [5.34, 1.814, 8.824], [13.877, 9.268, 14.205], [9.004, 14.14, 14.108], [7.456, 3.01, 11.726], [9.412, 5.986, 13.879], [1.351, 13.939, 10.898], [4.302, 0.226, 13.87], [3.97, 6.089, 4.311], [7.316, 9.844, 2.964], [1.1, 5.383, 13.739], [4.393, 3.803, 13.631], [6.224, 6.113, 1.598], [12.518, 4.691, 6.433], [12.325, 14.347, 1.327], [6.654, 4.249, 6.24], [10.362, 12.435, 3.451], [12.165, 12.698, 12.517], [10.795, 9.317, 11.8], [13.084, 2.086, 9.253]]}}, "run_times": ["melt and quench on a learned NEP in LAMMPS, and an anneal on PET-MAD-S 1.6, 6 runs (98 to 102 atoms): 1,129 to 1,376 s each on 4 vCPUs (AMD EPYC).", "r²SCAN+rVV10 relaxation in VASP, 6 runs (98 to 102 atoms): 308 to 1,547 s each on 16 vCPUs (AMD EPYC, Intel Xeon).", "r²SCAN response to a field in VASP, 4 runs (98 to 102 atoms): 961 to 1,937 s each on 16 vCPUs (AMD EPYC, Intel Xeon).", "r²SCAN+rVV10 force constants in VASP, 4 runs (98 to 102 atoms): 464 to 714 s each on 16 vCPUs (AMD EPYC, Intel Xeon).", "r²SCAN+rVV10 elastic constants in VASP, 6 runs (98 to 102 atoms): 746 to 1,053 s each on 16 vCPUs (AMD EPYC, Intel Xeon).", "HSE06 levels in VASP, 4 runs (98 to 102 atoms): 167 to 250 s each on 16 vCPUs (AMD EPYC, Intel Xeon).", "r²SCAN optical spectrum in VASP, 4 runs (98 to 102 atoms): 385 to 699 s each on 16 vCPUs (AMD EPYC, Intel Xeon)."]}